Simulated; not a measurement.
{"formula": "BiInF4", "space_group": "I4_1/amd", "property": "spin–orbit splittings at the band edges", "method": {"name": "r²SCAN with spin–orbit coupling", "program": "dft", "known_error": "In our tests on 11 semiconductors with no atom heavier than tellurium, r²SCAN's split-off energies were typically 5% under the measured ones (in Carrier and Wei, arXiv:cond-mat/0403409), while its gaps are usually too narrow, and its spin splittings have had only one test against measurement (Sakano et al., arXiv:1205.3005)."}, "notes": ["The bands, and so the gap, were made self-consistent with spin–orbit coupling, with no atom moved.", "The crystal has an inversion, which with time reversal keeps every level twofold, so no band's spins are split.", "Coordinates of k are in the reciprocal axes of the conventional cell.", "The remaining notes are on the crystal's structure and ground state.", "Without spin–orbit coupling, the gap in r²SCAN of a compound of Pb, Bi or Po can be far wider than the real one, as it is in PbTe and Bi₂Te₃.", "With spin–orbit coupling a gap in r²SCAN is usually too narrow, so it needn't be nearer the real one than the gap without."], "structure": {"origin_choice": 2, "cell": {"a": 6.113, "c": 11.051}, "sites": [["Bi", "4a", 0, 0.75, 0.125], ["In", "4b", 0, 0.25, 0.375], ["F", "16f", 0.2036, 0, 0]], "relaxed_in": "r²SCAN", "starting_structure": "a calculated one from the Alexandria database"}, "values": {"r²SCAN_gap_without_the_coupling_eV": 2.47, "r²SCAN_gap_with_the_coupling_eV": 1.74, "valence_top_at": "Γ", "conduction_bottom_at": "near k = (0.02, 0.02, 1)", "valence_spin_splitting_meV": 0, "valence_spin_splitting_coefficient_α_eV_Å": 0, "conduction_spin_splitting_meV": 0, "conduction_spin_splitting_coefficient_α_eV_Å": 0}, "ground_state": {"method": "r²SCAN", "program": "dft", "energy_above_hull_meV_per_atom": 205, "magnetic_order": "none"}, "notes_on_the_results": {"notes": ["Without the coupling, neither edge is a threefold level that lies clear of the other bands, so no split-off energy is given."]}, "run_times": {"this_property": ["r²SCAN+SOC single point with band energies (12 atoms, 75 k-points, with a search for the band edges over many further k-points): 9 s on 16 vCPUs (AMD EPYC)."]}}